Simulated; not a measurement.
{"formula": "Rb2UIBr5", "space_group": "Cm", "property": "orbital make-up of the electronic states", "method": {"name": "r²SCAN+U (U = 1 eV on uranium), with Löwdin's projections of the states", "program": "dft", "known_error": "We haven't tested it with a U on an f shell, and without a U another choice of orbitals often changes a share by 10 to 60% of itself, and typically moves a centre by 0.1 eV, or by 0.3 for an early metal's d and 0.7 for a metal's p."}, "notes": ["The DFT code projects the states on free atoms' orbitals, made orthogonal by Löwdin's method, and our own script averages over energy, so counts and shares are approximate.", "A shell's centre is the mean energy of the middle 80% of its filled states, over all its element's atoms, and its marks are the means around their 10% and 90% points. Its count includes its share of the bonds, so a formally empty shell has one too.", "Energies are from the valence-band top, and states are counted down to −12 eV, or −17 for Rb 4p, U 6d, I 5p and Br 4p. A shell may have gaps between its marks, so its centre is a mean and needn't be a level. Weight in a distant band can pull a mark far out, and the centre too.", "The U lowers the filled states of the shell that it acts on and raises the empty ones, so these figures depend on its size.", "In reality the 5f states of U are much changed by spin–orbit coupling and by correlation, which are left out, so their figures are only a rough guide.", "The shares of the highest filled and the lowest empty state are means over any states that are degenerate with them. Those within 0.3 eV can differ, since a flatter band nearby can outweigh that state.", "The rest of the states lies in shells that aren't named, such as most elements' outer s, or in no orbital, as between the atoms. Most metals' empty p shells aren't projected on, so their neighbours' counts and shares take in part of that weight.", "The d shell of U is wide enough to take in part of the neighbours' states, so its weight in the filled states can be too high.", "These states are calculated without spin–orbit coupling, which would split Br 4p, I 5p and Rb 4p.", "The remaining notes are on the crystal's structure and ground state.", "The ground state's moments on uranium are the spins alone, without the orbital moments that spin–orbit coupling brings. The real moments on uranium, and their order, may be quite different, or they may vanish.", "In our tests on UO₂, CeO₂ and CeF₃, the gap in r²SCAN+U was about 1 to 3 eV too narrow (against the measured gaps in Chen and Kaltsoyannis, J. Phys. Chem. C 126, 11426, 2022; Lukens et al., Chemical Science, 2023; and Itoh et al., Journal of Luminescence, 2009).", "With spin–orbit coupling a gap in r²SCAN+U is usually too narrow, so it needn't be nearer the real one than the gap without.", "r²SCAN+U can choose the wrong magnetic order, or give one to a crystal that really has none."], "caution": "The crystal's structure or ground state is in some doubt; see the notes after the results.", "structure": {"cell": {"a": 13.94, "b": 7.809, "c": 8.02, "beta": 124.63}, "sites": [["Rb", "2a", 0, 0, 0], ["Rb", "2a", 0.4888, 0, 0.4414], ["U", "2a", 0.2412, 0, 0.7288], ["I", "2a", 0.5015, 0, 0.913], ["Br", "2a", 0.0028, 0, 0.5619], ["Br", "4b", 0.2058, 0.2482, 0.4499], ["Br", "4b", 0.2839, 0.2492, 0.0119]], "relaxed_in": "r²SCAN+U (U = 1 eV on uranium)", "starting_structure": "a calculated one from the Alexandria database"}, "values": {"filled_shells": {"Rb 4p": {"electrons_per_atom": 6.0, "centre_eV": -10.12, "lower_mark_eV": -10.2, "upper_mark_eV": -10.1}, "U 6d": {"electrons_per_atom": 2.3, "centre_eV": null, "lower_mark_eV": null, "upper_mark_eV": -2.0}, "U 5f": {"electrons_per_atom": 2.8, "centre_eV": -0.71, "lower_mark_eV": -1.8, "upper_mark_eV": -0.1}, "I 5p": {"electrons_per_atom": 5.4, "centre_eV": -1.14, "lower_mark_eV": -2.4, "upper_mark_eV": -0.6}, "Br 4p": {"electrons_per_atom": 5.4, "centre_eV": -1.94, "lower_mark_eV": -2.9, "upper_mark_eV": -1.1}}, "shares_within_0.3_eV_of_the_valence_band_top_percent": {"U 5f": 73, "Br 4p": 17, "I 5p": 9, "the rest": 1}, "shares_within_0.3_eV_of_the_conduction_band_bottom_percent": {"U 5f": 84, "Br 4p": 12, "I 5p": 2, "the rest": 2}, "shares_of_the_highest_filled_state_percent": {"U 5f": 65, "Br 4p": 22, "I 5p": 12, "the rest": 1}, "shares_of_the_lowest_empty_state_percent": {"U 5f": 88, "Br 4p": 7, "I 5p": 2, "the rest": 2}, "other_spins_edge_below_the_valence_band_top_eV": 0.58, "other_spins_edge_above_the_conduction_band_bottom_eV": 1.04, "top_and_bottom_have_opposite_spins": false}, "ground_state": {"method": "r²SCAN+U", "program": "dft", "energy_above_hull_meV_per_atom": 8, "magnetic_order": "ferromagnetic", "kind_of_order_is_decided_in_this_method": false}, "notes_on_the_results": {"notes": ["Part of U 6d lies far down, among the s bands, which pull its lower mark down to −14.1 eV, and can pull its centre too, which comes out at −3.98 eV, so neither is given as a value.", "The highest energy at which Rb 4p holds most of the states is −10.04 eV, and the next band begins 6.60 eV above that.", "The remaining notes are on the crystal's structure and ground state.", "The crystal's relaxation moved far from the starting structure.", "The crystal's relaxation began in space group I4mm with 9 atoms in the primitive cell, and didn't keep that symmetry.", "The magnetic order is undecided, since the lowest states are too close to rank with confidence. The spins lie 7.8 Å or more apart and hardly couple, so they would be paramagnetic at all but the lowest temperatures.", "The gap depends on the order: in r²SCAN+U and on the same k-points, another state, with opposed spins and no net moment, has a gap that is 0.09 eV wider.", "The electrons with a U may settle in several states, and this is the lowest that a search found in this cell. An order of f orbitals can distort a crystal far more here than it really does."]}, "run_times": {"this_property": ["r²SCAN+U single point with density of states (9 atoms, 100 k-points, 900-point k-mesh for the density of states, spin-polarised): 1.8 min on 16 vCPUs (AMD EPYC)."]}}